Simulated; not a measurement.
{"formula": "Sc2Fe3Ru", "space_group": "R-3m", "property": "magnetic ground state among collinear orders", "method": {"name": "r²SCAN", "program": "dft", "known_error": "On metals of V to Ni other than oxides and halides in our tests, it told rightly whether a magnet has a net moment or is an antiferromagnet in 82 of 96, made strong magnets' net moments 14% too large on average, and gave moments to 13 of 22 that have no magnetic order. Its competing phases and elements may have used any of our builds. Put on one zero, their energies agreed within 0.13 meV per atom in nine of ten, but about one magnetic run in fifty ended in another state."}, "notes": ["The moments are spins alone, and a site's is that within a sphere whose radius is about 0.4 of its atom's shortest bond.", "The polarisation is averaged over about 0.1 eV.", "Moments that are too large can reverse the polarisation's sign, as they do in iron.", "r²SCAN puts the magnetic metals Cr, Fe and Co too low in energy beside many of their compounds, so one that has been made can seem unstable, most of all where that element is among its competing phases.", "In our tests r²SCAN made most magnetic metals' net moments too large, a few by over half. A weak moment can be several times too large, and even a large one may not be real."], "caution": "Some of these results are doubtful; see the notes after them.", "values": {"magnetic_order": "ferrimagnetic", "kind_of_order_is_decided_in_this_method": true, "net_moment_μB_per_formula_unit": 6.16, "magnetisation_T": 0.79, "site_moments_μB": {"Sc": -0.6, "Fe": 2.65, "Ru": 0.69}, "spin_polarisation_at_fermi_level_percent": 37, "list_of_orders": [{"order": "parallel spins on Fe with Sc opposed", "energy_meV_per_magnetic_atom": 0}, {"order": "spins opposed in none of the Fe–Fe pairs at 2.50 Å and half at 4.42 Å", "energy_meV_per_magnetic_atom": 51}, {"order": "spins opposed in none of the Fe–Fe pairs at 2.50 Å and all at 4.42 Å", "energy_meV_per_magnetic_atom": 103}, {"order": "spins opposed in 1/3 of the Fe–Fe pairs at 2.50 Å and 1/3 at 4.42 Å", "energy_meV_per_magnetic_atom": 169}]}, "structure": {"cell": {"a": 5.009, "c": 12.543}, "sites": [["Sc", "6c", 0, 0, 0.3748], ["Fe", "9d", 0.5, 0, 0.5], ["Ru", "3a", 0, 0, 0]], "relaxed_in": "r²SCAN", "starting_structure": "a calculated one from the Alexandria database"}, "ground_state": {"method": "r²SCAN", "program": "dft", "energy_above_hull_meV_per_atom": 1}, "notes_on_the_results": {"notes": ["By their coarse meshes of k-points, the list's energies can be several meV off.", "Learned potentials relaxed some other structures of this formula and put them higher, and DFT didn't calculate them, so one may still be lower.", "This is the lowest state found from 11 collinear starts. The list's distances and energies, per Fe, are from rougher runs with fewer k-points, on the structure relaxed from parallel spins. With the two compared states relaxed and with the full k-points, the best other state of short period whose large spins aren't parallel (spins opposed in none of the pairs at 2.50 Å and all at 4.42 Å) lies 103 meV per Fe higher. An order that turns over less often, as with two layers up and two down, or unevenly, as with one spin in four, lies closer to parallel spins, at +46 meV per Fe with the full k-points, but isn't counted as the best other state. The list leaves out further states, from +183 up."]}}